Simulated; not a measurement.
{"formula": "Sc4Os7Ge6", "space_group": "Im-3m", "property": "magnetic moments under pressure", "method": {"name": "r²SCAN, from cells of slightly less and more volume with the shape and atoms relaxed, at 0 K", "program": "dft", "known_error": "In our tests of r²SCAN on three strongly magnetic metals, the net moment's fall with pressure was within 12% of the measured one in two of them, but three times too small in YFe₂, and in 29 crystals whose d ln m/d ln V was 1 or more, another meta-GGA found no magnetic order in half, and typically differed by a factor of two in the rest."}, "notes": ["The values leave out spin–orbit coupling."], "caution": "The crystal's structure or ground state is in some doubt; see the notes after the results.", "structure": {"cell": {"a": 8.132}, "sites": [["Sc", "8c", 0.25, 0.25, 0.25], ["Os", "2a", 0, 0, 0], ["Os", "12d", 0.25, 0, 0.5], ["Ge", "12e", 0.3063, 0, 0]], "relaxed_in": "r²SCAN", "starting_structure": "a calculated one from the Materials Project"}, "values": {"log_moment_slope_with_log_volume": 13.8, "hydrostatic_bulk_modulus_GPa": 200}, "ground_state": {"method": "r²SCAN", "program": "dft", "energy_above_hull_meV_per_atom": 29, "magnetic_order": "ferromagnetic", "kind_of_order_is_decided_in_this_method": false}, "notes_on_the_results": {"notes": ["With 2% less and more volume (steps of 0.02 in ln V), and the shape and atoms relaxed, in the same magnetic order, the pressure changes by +4.19 and −3.81 GPa, which is a bulk modulus of 200 GPa.", "The integral of the spin density's size, which is 0.08 μB per atom, changes by −27.44% when squeezed and by +27.72% when stretched, so d ln m/d ln V is 13.79. The net moment changes by −0.326 and +0.330 μB per formula unit.", "The remaining notes are on the crystal's structure and ground state.", "The magnetic order is undecided, since the lowest states are too close to rank with confidence. DFT often gives a metal weak moments that the real one lacks, so this one's may not be real.", "The moments vanish in a run with spin–orbit coupling, so the magnetic order that is given may exist only without it."]}, "run_times": {"this_property": ["r²SCAN relaxation in a fixed cell, 3 runs (17 atoms, 7×7×7 k-mesh, spin-polarised): from 20 s (2 steps) to 22 s (3 steps) on 16 vCPUs, summing to 64 s."]}}